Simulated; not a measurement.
{"formula": "PaOSeCl", "space_group": "R3m", "property": "Bader charges", "method": {"name": "r²SCAN+rVV10, with Bader's analysis of the density", "program": "our DFT code", "known_error": "In our tests on over 100 crystals, our DFT code's and VASP's mean charges of an element differed by 0.01 e in the median, and by about 0.3 e at most, in perchlorates, where our DFT code's match a calculation with all the electrons."}, "notes": ["A Bader charge is not an oxidation state: in a salt it's usually smaller, and in an alloy it also counts how the atoms share the space.", "Our own script averages the atoms' charges, and gives any maximum of the density on a bond between two like atoms of a non-metal or metalloid to those atoms.", "The values leave out spin–orbit coupling.", "The remaining notes are on the crystal's structure and ground state.", "Few compounds of Pa have been made, so a missing competing phase is likelier than usual.", "Where empty 5f levels set the gap, that in r²SCAN+rVV10 can be far narrower than a hybrid functional's, and we haven't tested it against measurement.", "With spin–orbit coupling a gap in r²SCAN+rVV10 is usually too narrow, so it needn't be nearer the real one than the gap without."], "values": {"mean_charges_e": {"Pa": 2.6, "O": -1.19, "Se": -0.77, "Cl": -0.64}, "mean_basin_volumes_Å3": {"Pa": 16.9, "O": 10.5, "Se": 31.4, "Cl": 28.2}}, "structure": {"cell": {"a": 3.835, "c": 20.481}, "sites": [["Pa", "3a", 0, 0, 0], ["O", "3a", 0, 0, 0.3242], ["Se", "3a", 0, 0, 0.7564], ["Cl", "3a", 0, 0, 0.5693]], "relaxed_in": "r²SCAN+rVV10", "starting_structure": "a calculated one from the Alexandria database"}, "ground_state": {"method": "r²SCAN+rVV10", "program": "our DFT code", "energy_above_hull_meV_per_atom": 0, "magnetic_order": "none"}, "run_times": {"this_property": ["Our DFT code, r²SCAN+rVV10 single point with Bader charges (4 atoms, 500 k-points): 25 s on 4 vCPUs (Intel Xeon)."]}}